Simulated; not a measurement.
{"formula": "LiMn4O8", "space_group": "P2_12_12_1", "property": "relaxed structure and formation energy", "method": {"name": "r²SCAN+U (U = 1.7 eV on Mn)", "program": "dft", "known_error": "On oxides and halides with a U in our tests, it missed measured formation enthalpies by 0.03 eV per atom and volumes by 1% on average. Its competing phases and elements may have used any of our builds. Put on one zero, their energies agreed within 0.13 meV per atom in nine of ten, but about one magnetic run in fifty ended in another state."}, "notes": ["The hull is built from a list of measured and predicted phases of these elements, in the same method. Most of those were relaxed by a learned potential and then loosely by DFT, which in a few left the potential's cell as it was.", "The energies of the metals with a U, and of O₂, F₂ and Cl₂, each have a shift that is fitted to measured formation enthalpies.", "A label such as Mn1 counts that element's sites, in the structure's order.", "The formation energy is relative to bcc Li, Mn's fitted energy and O₂'s fitted energy.", "In our tests on oxides, the gap in r²SCAN with a U missed measured ones by 0.5 eV on average, and was about as often too wide as too narrow.", "r²SCAN+U can choose the wrong magnetic order, or give one to a crystal that really has none.", "With a U, an order of the d orbitals can distort a crystal far more than it really does."], "caution": "Some of these results are doubtful; see the notes after them.", "values": {"formation_energy_eV_per_atom": -1.934, "energy_above_hull_meV_per_atom": 34, "band_gap_eV": 1.25, "gap_is_direct": false, "least_direct_gap_eV": 1.36, "density_g_per_cm3": 4.31, "volume_Å3_per_atom": 10.51, "magnetic_order": "antiferromagnetic", "kind_of_order_is_decided_in_this_method": true, "net_moment_μB_per_formula_unit": 0.0, "dimensions_of_bonding": 3, "is_polar": false, "nearest_neighbours_Å": {"Mn–O": 1.84, "Li–O": 1.93}, "neighbours": {"Li": "4 O at 1.93 to 2.00 Å [LiO₄ tetrahedron, angles 107 to 113°]", "Mn1": "6 O at 1.94 to 2.19 Å [MnO₆ octahedron, uneven bonds, angles 78 to 104°]", "Mn2, Mn3 and Mn4": "6 O at 1.84 to 1.96 Å [MnO₆ octahedron, angles 82 to 99°]", "O1": "3 Mn (1 at 1.84, 1 at 1.86 and 1 at 2.19 Å, the nearest two 99° apart)", "O2, O3 and O4": "3 Mn at 1.88 to 1.95 Å", "O5, O6 and O7": "3 Mn at 1.91 to 1.98 Å and 1 Li at 1.95 to 2.00 Å", "O8": "3 Mn (2 at 1.89 and 1 at 2.14 Å) and 1 Li at 1.93 Å"}, "shortest_distances_of_other_pairs_Å": {"Mn–Mn": 2.81, "Li–Mn": 3.31}, "lowest_mixture_of_other_formulas": [{"formula": "Li5Mn7O16", "space_group": "Pnnm", "share_of_atoms": 0.431, "formation_energy_eV_per_atom": -2.078, "structure_is_from": "the Materials Project"}, {"formula": "MnO2", "space_group": "P4_2/mnm", "share_of_atoms": 0.369, "formation_energy_eV_per_atom": -1.836, "structure_is_from": "the Materials Project"}, {"formula": "Mn5O8", "space_group": "C2/m", "share_of_atoms": 0.2, "formation_energy_eV_per_atom": -1.976, "structure_is_from": "the Materials Project"}], "energy_above_that_mixture_meV_per_atom": 34}, "measured": ["Measured at 293 K, in space group P2_13: a = 8.153 Å (Bianchini et al., Acta Crystallographica B, 2015; COD 2107266). The relaxed volume is 0.8% larger. The relaxed crystal is less symmetric than the measured one: its cell's shape differs by strains of up to 2.2%, and its atoms are displaced by up to 0.15 Å.", "Measured on LiMn4O8 (P213): volume 10.42 Å³/atom (293 K, diffraction)."], "structure": {"cell": {"a": 8.079, "b": 8.092, "c": 8.36}, "sites": [["Li", "4a", 0.0052, 0.0047, 0.4991], ["Mn", "4a", 0.1205, 0.8719, 0.8741], ["Mn", "4a", 0.1216, 0.1263, 0.1249], ["Mn", "4a", 0.1251, 0.3825, 0.3658], ["Mn", "4a", 0.127, 0.6243, 0.614], ["O", "4a", 0.1043, 0.8994, 0.1342], ["O", "4a", 0.1051, 0.111, 0.8994], ["O", "4a", 0.1155, 0.616, 0.3865], ["O", "4a", 0.1162, 0.3894, 0.5931], ["O", "4a", 0.1346, 0.631, 0.8466], ["O", "4a", 0.1359, 0.1473, 0.3553], ["O", "4a", 0.1371, 0.3676, 0.1348], ["O", "4a", 0.1456, 0.8572, 0.6197]], "relaxed_in": "r²SCAN+U (U = 1.7 eV on Mn)", "before_relaxation": {"source": "a measured one from the Crystallography Open Database", "space_group": "P2_13", "cell": {"a": 8.153}, "sites": [["Li", "4a", 0.011, 0.011, 0.011], ["Mn", "4a", 0.626, 0.626, 0.626], ["Mn", "12b", 0.1202, 0.1274, 0.6284], ["O", "4a", 0.387, 0.387, 0.387], ["O", "4a", 0.869, 0.869, 0.869], ["O", "12b", 0.104, 0.119, 0.396], ["O", "12b", 0.135, 0.636, 0.358]]}}, "notes_on_the_results": {"notes": ["DFT reaches this structure both by itself and after a learned potential has taken the relaxation's first steps. No distortion of lower symmetry was looked for, except any that an order of spins or orbitals brings, so the crystal may be unstable against one.", "The crystal's relaxation began in space group P2_13 with 52 atoms in the primitive cell, and didn't keep that symmetry.", "Through its 4 O, Li shares corners with 12 Mn. Through its 6 O, each Mn shares edges with 6 Mn, and corners with 3 Li.", "Another structure of this formula, one from the Materials Project in space group Cm, lies 6 meV per atom above the crystal.", "Occupations of the d shells' natural orbitals, out of 1 for each spin, with U = 1.7 eV on Mn: Mn1, majority 0.99 × 3, 0.98, 0.47 and minority 0.24, 0.17, 0.08, 0.06, 0.05; Mn3, majority 0.99 × 3, 0.50 × 2 and minority 0.33, 0.32, 0.13, 0.12, 0.10; Mn4, majority 0.99 × 3, 0.49 × 2 and minority 0.34, 0.33, 0.14, 0.12, 0.10; Mn2, majority 0.99 × 3, 0.50, 0.49 and minority 0.34, 0.31, 0.13, 0.11 × 2.", "The electrons with a U may settle in several states, and this is the lowest that a search found in this cell. The orbitals with a U have less symmetry than the starting structure, and the atoms were free to follow.", "The band gap is indirect, from a point near k = (0.33, 0, 0.42) to Γ. The least direct gap lies at a point near k = (0.33, 0.25, 0.33). Here k is in the reciprocal axes of the conventional cell."]}, "run_times": {"relaxation_and_ground_state": ["The learned potential PET-OMat, first guess at the structure, which DFT may not use (52 atoms): 14 s on 4 vCPUs (AMD EPYC).", "r²SCAN+U single point, 2 runs (52 atoms, 3×3×3 k-mesh, spin-polarised): 54 s each on 16 vCPUs (AMD EPYC).", "r²SCAN+U search for the lowest filling of the orbitals, 2 runs (52 atoms, 4 k-points, spin-polarised, light settings): 12 min each on 16 vCPUs (AMD EPYC).", "r²SCAN+U search for the lowest filling of the orbitals, 3 runs (52 atoms, 4 k-points, spin-polarised, light settings): 57 s to 1.7 min each on 4 vCPUs (AMD EPYC), summing to 4.2 min.", "r²SCAN+U single point, 113 runs (spin-polarised): from 23 s (52 atoms, 3×3×3 k-mesh, light settings) to 1.9 min (52 atoms, 128 k-points) on 16 vCPUs (AMD EPYC), summing to 76 min.", "r²SCAN+U relaxation, 12 runs (52 atoms, spin-polarised): from 36 s (3×3×3 k-mesh, 2 steps) to 2.8 min (5×5×5 k-mesh, 12 steps) on 16 vCPUs (AMD EPYC), summing to 20 min.", "r²SCAN+U single point with band energies, 3 runs (52 atoms, 96 k-points, spin-polarised): from 2.2 min (bands at 25 k-points) to 2.5 min (bands at 54 k-points) on 16 vCPUs (AMD EPYC), summing to 7.1 min.", "Together these used 35 vCPU-hours."]}}